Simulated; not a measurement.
{"formula": "ZnP4", "space_group": "P2_1/c", "property": "relaxed structure and formation energy", "method": {"name": "r²SCAN", "program": "dft", "known_error": "On compounds other than oxides and halides in our tests, it missed measured formation enthalpies by 0.06 eV per atom and volumes by 1.6% on average. Its competing phases and elements may have used any of our builds. Put on one zero, their energies agreed within 0.13 meV per atom in nine of ten, but about one magnetic run in fifty ended in another state."}, "notes": ["A learned potential took the relaxation's first steps, and DFT finished it. No distortion of lower symmetry was looked for, except any that an order of spins or orbitals brings, so the crystal may be unstable against one.", "The hull is built from a list of measured and predicted phases of these elements, in the same method. Most of those were relaxed by a learned potential and then loosely by DFT, which in a few left the potential's cell as it was.", "A label such as P1 counts that element's sites, in the structure's order.", "The formation energy is relative to hcp Zn and black P (measured enthalpies usually start from red P or else from white P, which lies higher)."], "caution": "Some of these results are doubtful; see the notes after them.", "structure": {"cell": {"a": 5.027, "b": 5.023, "c": 7.404, "beta": 100.59}, "sites": [["Zn", "2a", 0, 0, 0], ["P", "4e", 0.2398, 0.2088, 0.7466], ["P", "4e", 0.3947, 0.6141, 0.0965]], "relaxed_in": "r²SCAN", "before_relaxation": {"source": "a calculated one from the Alexandria database", "space_group": "P2_1/c", "cell": {"a": 5.052, "b": 5.045, "c": 7.455, "beta": 100.53}, "sites": [["Zn", "2a", 0, 0, 0], ["P", "4e", 0.2396, 0.21, 0.7467], ["P", "4e", 0.3942, 0.6138, 0.0965]]}}, "values": {"formation_energy_eV_per_atom": -0.15, "energy_above_hull_meV_per_atom": 57, "cohesive_energy_eV_per_atom": 3.15, "band_gap_eV": 0.29, "gap_is_direct": false, "least_direct_gap_eV": 0.46, "density_g_per_cm3": 3.42, "volume_Å3_per_atom": 18.38, "magnetic_order": "none", "dimensions_of_bonding": 3, "is_polar": false, "nearest_neighbours_Å": {"P–P": 2.18, "Zn–P": 2.47}, "neighbours": {"Zn": "6 P (2 at 2.47, 2 at 2.63 and 2 at 2.77 Å) [ZnP₆ octahedron, uneven bonds, angles 86 to 94°]", "P1": "2 P at 2.18 and 2.19 Å (103° apart) and 2 Zn at 2.47 and 2.63 Å", "P2": "3 P (1 at 2.18, 1 at 2.19 and 1 at 2.24 Å) and 1 Zn at 2.77 Å"}, "lowest_mixture_of_other_formulas": [{"formula": "ZnP2", "space_group": "P4_32_12", "share_of_atoms": 0.6, "formation_energy_eV_per_atom": -0.331, "structure_is_from": "the Materials Project"}, {"formula": "P", "space_group": "P2/c", "share_of_atoms": 0.4, "formation_energy_eV_per_atom": -0.02, "lies_below_the_elements_reference": true}], "energy_above_that_mixture_meV_per_atom": 57}, "notes_on_the_results": {"notes": ["With a gap as narrow as this crystal's, r²SCAN can put the wrong valley lowest, as it does in Ge.", "Through its 6 P, Zn shares corners with 4 Zn (Zn–P–Zn 123°).", "Another structure of this formula, one from the Materials Project in space group P4_12_12, is level with the crystal, and has nearly the same volume.", "The relaxed crystal is itself among the listed phases, one built by analogy with a form of CdP₄.", "No moments survive from a start with parallel spins.", "The band gap is indirect, from Γ to a point near k = (0.09, 0, −0.17). At their nearest, the two edges' k-points lie 0.17 Å⁻¹ apart. The least direct gap lies at Γ. Here k is in the reciprocal axes of the conventional cell.", "In r²SCAN, a gap as narrow as this crystal's is often half the real one, or less."]}, "run_times": {"relaxation_and_ground_state": ["The learned potential PET-MAD, first guess at the structure, which DFT may not use (10 atoms): 16 s on 4 vCPUs (AMD EPYC).", "r²SCAN single point, 3 runs (10 atoms): from 11 s (48 k-points, spin-polarised) to 14 s (256 k-points) on 4 vCPUs (AMD EPYC), summing to 36 s.", "r²SCAN relaxation (10 atoms, 96 k-points, 7 steps): 7 s on 16 vCPUs (AMD EPYC).", "r²SCAN single point with band energies (10 atoms, 120 k-points, bands at 217 k-points): 10 s on 16 vCPUs (AMD EPYC).", "r²SCAN single point with band energies (10 atoms, 120 k-points, bands at 15 k-points): 10 s on 4 vCPUs (AMD EPYC).", "Together these used 8.7 vCPU-minutes."]}}